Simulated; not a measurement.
{"formula": "Ba3Pt2Ga2", "space_group": "Immm", "property": "electric field gradients and quadrupole couplings", "method": {"name": "r²SCAN", "program": "dft", "known_error": "These runs use's own PAW data, which differ from the ground state's."}, "notes": ["The gradients are for atoms at rest. Vzz is the tensor's principal value of largest size. A coupling is the size of eQVzz/h, for the isotope's tabulated quadrupole moment Q (Stone, IAEA, INDC(NDS)-0833, 2021). A site's number counts its element's sites in the structure's order.", "Spin–orbit coupling is left out, which can move the gradients at and beside Pt. In our tests it moved some heavy elements' by next to nothing, and Bi's in Bi₂Se₃ by over half.", "We haven't compared a gradient at Pt with measurement, so the known error doesn't cover it."], "caution": "Some of these results are doubtful; see the notes after them.", "values": {"sites": {"Ba1": {"Vzz_1e21_V_per_m2": -11.2, "asymmetry": 0.42, "isotope": "137Ba", "quadrupole_coupling_size_MHz": 64.0, "highest_NQR_line_MHz": 32.9}, "Ba2": {"Vzz_1e21_V_per_m2": -7.74, "asymmetry": 0.63, "isotope": "137Ba", "quadrupole_coupling_size_MHz": 44.2, "highest_NQR_line_MHz": 23.5}, "Pt": {"Vzz_1e21_V_per_m2": -29.9, "asymmetry": 0.03, "Vzz_axis": "along a"}, "Ga": {"Vzz_1e21_V_per_m2": 4.59, "asymmetry": 0.1, "isotope": "69Ga", "quadrupole_coupling_size_MHz": 19.0, "highest_NQR_line_MHz": 9.51}}}, "structure": {"cell": {"a": 4.524, "b": 4.982, "c": 18.273}, "sites": [["Ba", "2a", 0, 0, 0], ["Ba", "4j", 0.5, 0, 0.1902], ["Pt", "4j", 0.5, 0, 0.367], ["Ga", "4i", 0, 0, 0.4301]], "relaxed_in": "r²SCAN", "starting_structure": "a calculated one from the Alexandria database"}, "ground_state": {"method": "r²SCAN", "program": "dft", "energy_above_hull_meV_per_atom": 70, "magnetic_order": "none"}, "notes_on_the_results": {"notes": ["By Löwdin's projections in the DFT code, Pt's d orbitals hold 9.14 electrons, and dxy + dx²−y² − (dxz + dyz)/2 − dz² is +0.11, with z along the axis of Vzz. These counts move charge from anions to cations, so they compare only between sites with like neighbours, and to about 0.03 electron. A positive imbalance makes Vzz more positive, but uneven p orbitals, which aren't counted, often outweigh it.", "The gradient at Pt is what is left of large parts that cancel.", "At Ba1, Ba2 and Ga, a coarser mesh of k-points may change the gradient by up to a quarter, or by 0.04 × 10²¹ V/m² where it is small."]}, "run_times": {"this_property": ["r²SCAN single point with electric field gradients (7 atoms, 1,944 k-points): 77 s on 4 vCPUs (Intel Xeon).", "r²SCAN single point with electric field gradients on a coarser k-mesh as a check (7 atoms, 1,125 k-points): 97 s on 4 vCPUs (Intel Xeon).", "r²SCAN single point (7 atoms, 480 k-points): 25 s on 4 vCPUs (AMD EPYC).", "Together these used 13 vCPU-minutes."]}}